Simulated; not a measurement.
{"property": "binding of a point defect to a dislocation", "host": "GaSb", "host_structure": "zinc-blende", "dislocation": "30° Shockley partial", "burgers_vector": "1/6⟨112⟩, 2.50 Å long", "line": "⟨110⟩", "glide_plane": "{111}", "core": "Sb core", "form": "glide set, with its core atoms paired along the line", "defect": "Ge in place of Ga", "series": ["Substitutes for Ga, and its vacancy, at the 30° Shockley partial (Sb core) in GaSb, by defect", "Ge in place of Ga at the dislocations of GaSb, by dislocation"], "definition": "The defect's energy in the perfect crystal less that at its best place found at the core, each over the same cell without it, so that a positive value means attraction. The defect is defined by the atoms added and removed, and may take any shape. The main value has the Fermi level at the middle of each method's own gap, and on each side the charge that HSE06 makes stable there, among those found. The cores' own bands keep their filling.", "cell": "A periodic cell of 576 atoms, 17.3 Å long along the line, has two straight dislocations of opposite sign, joined by a ribbon of intrinsic stacking fault. Each lies 21 Å from the nearest other, and the cell was strained to cancel its mean stress, except along the line. The two cores are chemically unlike, and can carry opposite charges, which shifts each one's electrostatic potential. One dislocation takes the defect.", "method": "Plane-wave PAW DFT in our DFT code, at 0 K, with no vibrations or spin–orbit coupling. Every run has a cutoff of 330 eV (the middle of its fade, and below the program's default for many elements), with our DFT code's larger frozen core for Sb, and Gaussian smearing of 0.01 eV. r²SCAN relaxed the structures, at its own lattice. The values in HSE06 and a dielectric-dependent r²SCAN hybrid (6.4% exact exchange, which is 1/ε∞ in r²SCAN) are single points on those. Each supercell's energy follows our DFT code's search for lower electronic states, magnetic ones included. The reference is a perfect supercell of 576 atoms with the same length along the line. Forces are under 0.02 eV/Å, at the k-point (¼, ¼, ¼). Charged cells have Kumagai and Oba's correction, with r²SCAN's static permittivity (a mean of 16.8), and the two cells are aligned by the potential at the atoms farthest from the cores. A charge counts only where our own test finds its carriers bound to the defect, and not spread through the cell or along a core. A carrier that only a hybrid's own relaxation would trap is missed.", "search": "At the core the learned potential PET-MAD made 68 relaxations, from unlike sites and from random leaps. At each charge of the main search another learned potential relaxed 48 starts. DFT relaxed 29 structures: the lowest of those and some sites picked for their strain or bonding, and at other charges its own lowest and some with a bond opened. The perfect crystal was searched likewise, with 6 in DFT.", "known_errors": "This kind of calculation missed its small check against measurements. In Si, r²SCAN binds neutral O 44% and neutral B 90% more strongly than measured, and neutral Au 53% more weakly, though measurements average over sites. A weaker check of sites, mostly against images of nitride alloys, passed with 9 of 10: in eight cases in GaN, AlN and diamond (four from one experiment) r²SCAN puts the solute on the observed side of the core, as its size alone would, and in GaN it picks the dislocation that gathers more Al, but not the one that gathers more Mg. Binding energies in other hosts, and the charge levels, are unchecked. In 15 repeats, a cell with 1.8 times the atoms changed r²SCAN's binding by 0.025 eV (3%) on average, and by up to 0.08 eV (20%) for a charged dopant in GaAs. In 5, a longer line changed it by 0.016 eV (1%) on average. In 29 random cases, two searches from different seeds, one twice as wide and neither with exchanges of atoms, gave main values within 0.05 eV in 25. For a vacancy and an interstitial in SiC they differed by 0.6 and 0.7 eV (19 and 66%). In 6 cases the energy at some charge differed by over 0.1 eV, so the other charges and the levels are less sure. On 67 bindings in 14 semiconductors, r²SCAN in VASP differed by 0.024 eV (2%) on average, and at most by 0.18 eV (43%), for Cu in InP. That leaves out five in which VASP ended in another spin state, and those in which it gave no value. In 58 tests of r²SCAN, PBEsol and RPBE on small cells, these settings gave forces within 0.5% of those at 600 eV with the default cores.", "doubts": ["A charged defect's binding here includes the electrostatic potential of a charged line, which depends on the distance to the other core, and in a real crystal on its screening.", "Some of these results are doubtful; see the notes after them."], "charge": {"at_the_core": 1, "in_the_perfect_crystal": 1}, "binding_energy_eV": {"r²SCAN": 0.01, "HSE06": 0.02, "dielectric-dependent r²SCAN hybrid": 0.01}, "agreement": "At least one is within 0.03 eV of zero, so the sign is unsure. They span 0.01 eV, or 75% of their mean size.", "by_charge": {"+1": {"r²SCAN at the core": "4 Sb at 2.63–2.67 Å, 0.0 μB", "r²SCAN in the perfect crystal": "4 Sb at 2.68 Å, 0.0 μB", "binding_eV": {"r²SCAN": 0.01, "HSE06": 0.02}}, "0": {"r²SCAN at the core": "4 Sb at 2.74 Å, 1.0 μB", "r²SCAN in the perfect crystal": "4 Sb at 2.70 Å, 1.0 μB, and metastable, as freeing carriers to a band gains 0.26 eV"}, "−1": {"r²SCAN at the core": "4 Sb at 2.64–2.73 Å, 0.0 μB", "r²SCAN in the perfect crystal": "3 Sb + 3 Ga at 2.68–3.20 Å, 0.0 μB, and metastable, as freeing carriers to a band gains 0.94 eV"}, "−2": {"r²SCAN at the core": "3 Sb at 2.71–2.73 Å, 1.0 μB, but not stable while the clean core is neutral, so the core itself may hold these carriers", "r²SCAN in the perfect crystal": "not calculated"}, "−3": {"r²SCAN at the core": "4 Sb at 2.71–3.35 Å, 0.0 μB, but not stable while the clean core is neutral, so the core itself may hold these carriers", "r²SCAN in the perfect crystal": "not calculated"}}, "charge_levels": {"about": "Transitions between the charges that count, in eV above the perfect crystal's valence edge, so with no shallow, hydrogen-like ones. HSE06 has only the charges that r²SCAN makes stable, or nearly so, in or near its gap, at the core or in the crystal. The core's are given only within the window in which the clean core stays neutral, as judged by the clean array's bands and by opening a bond to trap two carriers.", "r²SCAN": {"crystal's_gap": 0.42, "in_the_perfect_crystal": "none found", "window": [0.09, 0.36], "at_the_core": {"+1/−1": 0.26}, "binding_eV_with_the_Fermi_level_at_the_window's_ends": [0.01, 0.2]}, "HSE06": {"crystal's_gap": 0.78, "in_the_perfect_crystal": "none found", "window": [0.1, 0.65], "at_the_core": {"+1/−1": 0.48}, "binding_eV_with_the_Fermi_level_at_the_window's_ends": [0.02, 0.36]}}, "by_place": {"about": "r²SCAN's binding at each unlike place that it relaxed, with the charge +1 there and in the perfect crystal. It leaves out 2 where the defect didn't hold that charge or the other dislocation changed, which may be lower.", "columns": ["x from the core's middle (Å)", "y", "the clean site's volume (% over the crystal's)", "nearest atoms", "binding (eV)"], "rows": [[1.1, -7.3, -2.6, "4 Sb at 2.63–2.67 Å", 0.01], [-8.9, -10.7, 0.1, "4 Sb at 2.68 Å", -0.01, "between the dislocations"], [6.0, -0.1, -1.3, "4 Sb at 2.63–2.69 Å", -0.02], [-2.5, 0.0, 0.0, "4 Sb at 2.64–2.71 Å", -0.07], [2.2, -0.1, -0.8, "4 Sb at 2.64–2.71 Å", -0.08], [-3.4, 3.5, 0.2, "4 Sb at 2.69–2.72 Å", -0.1], [-2.4, -0.1, 7.0, "4 Sb at 2.70–2.72 Å", -0.19], [2.1, -0.1, 7.4, "4 Sb at 2.70–2.73 Å", -0.19]]}, "structures_in_r²SCAN": {"about": "Of the main states. Atoms are given in Å from the guest, with z along the line, and at the core y normal to {111}. The crystal's nearest neighbours are 2.66 Å apart. A Löwdin charge depends on its basis, and suits only a comparison of the two places.", "clean_core": {"period_ang": 8.67, "in_8.67_ang_of_line": {"rings_of_3_4_5_or_7_atoms": {"5": 3}, "atoms_without_their_four_usual_neighbours": {"Sb bonded to 3 Ga and 1 Sb": 2}}, "shortest_and_longest_bonds_ang": {"Ga–Sb": [2.61, 2.76], "Sb–Sb": [2.93, 2.93]}, "least_and_greatest_bond_angle_deg": [92, 123]}, "at_the_core": {"ang_from_the_core's_middle": 7.4, "side": "the extra half-plane's (compressed)", "clean_site's_Voronoi_volume_percent_over_the_crystal's": -2.6, "clean_site's_neighbours": {"Sb": 4}, "electron's_potential_energy_at_the_clean_site_over_the_far_atoms'_eV": -0.01, "nearest_atoms": "4 Sb at 2.63–2.67 Å", "ang_off_its_site": 0.02, "host_atoms_that_moved_over_0.3_bonds": 0, "Lowdin_charge_e": -0.08, "moment_added_to_the_cell_muB": 0.0, "charge_correction_eV": 0.04, "atoms": ["Ge 0.00 0.00 0.00", "Sb 0.01 2.63 0.01", "Sb 1.24 -0.77 2.21", "Sb -2.55 -0.78 0.14", "Sb 1.24 -0.78 -2.24", "Ga 1.24 -3.44 2.14", "Ga 3.73 0.17 2.02", "Ga -2.51 -3.43 0.10", "Ga 1.24 -3.44 -2.20", "Ga -3.79 0.10 -2.03", "Ga -1.32 3.55 -2.07", "Ga -1.29 3.55 2.15", "Ga -0.08 0.18 -4.34", "Ga -0.08 0.18 4.36", "Ga 3.74 0.16 -2.30", "Ga 2.46 3.66 -0.20", "Ga -3.78 0.11 2.35"]}, "in_the_perfect_crystal": {"nearest_atoms": "4 Sb at 2.68 Å", "ang_off_its_site": 0.0, "host_atoms_that_moved_over_0.3_bonds": 0, "Lowdin_charge_e": -0.07, "moment_added_to_the_cell_muB": 0.0, "charge_correction_eV": 0.04, "atoms": ["Ge 0.00 0.00 0.00", "Sb 0.00 2.68 0.00", "Sb -2.52 -0.89 0.00", "Sb 1.26 -0.89 2.19", "Sb 1.26 -0.89 -2.19", "Ga -1.27 3.54 -2.20", "Ga 1.24 -3.57 2.15", "Ga 3.78 0.02 2.15", "Ga -3.76 0.02 -2.20", "Ga 3.78 0.02 -2.15", "Ga 1.24 -3.57 -2.15", "Ga -1.27 3.54 2.20", "Ga -3.76 0.02 2.20", "Ga -2.49 -3.57 0.00", "Ga 2.54 3.54 0.00", "Ga -0.02 0.02 -4.35", "Ga -0.02 0.02 4.35"]}}, "notes_on_the_results": {"doubts": ["The defect is hardly bound or is repelled, so the value is only that of the best place tried, 7 Å from the core's middle, and would tend to zero farther out.", "Our DFT code warned of gap_may_close in HSE06 and the dielectric-dependent r²SCAN hybrid."]}, "run_times": ["r²SCAN relaxation of the host alone in the dipole's cell, with a search for lower electronic states, in our DFT code (576 atoms): 65 s on one H100.", "a search of a defect's sites and shapes, with the learned potential PET-MAD, 2 runs (576 atoms): 222 to 418 s each on 16 vCPUs (AMD EPYC 9755).", "r²SCAN relaxation of the defect in the dipole's cell, with a search for lower electronic states, in our DFT code, 29 runs (576 atoms): 60 to 178 s each on one H100.", "relaxations with a learned potential, and not DFT, 8 runs (576 atoms): 5 to 11 s each on one shared H100.", "r²SCAN relaxation of the host after the guest has left, in the dipole's cell, with a search for lower electronic states, in our DFT code, 6 runs (576 atoms): 63 to 106 s each on one H100.", "HSE06 single point of the defect in the dipole's cell, with a search for lower electronic states, in our DFT code, 3 runs (576 atoms): 137 to 175 s each on one H100.", "HSE06 single point of the host alone in the dipole's cell, with a search for lower electronic states, in our DFT code (576 atoms): 136 s on one H100.", "r²SCAN relaxation of carriers that the clean core traps, in the dipole's cell, with a search for lower electronic states, in our DFT code, 2 runs (576 atoms): 65 to 72 s each on one H100.", "HSE06 single point of carriers that the clean core traps, in the dipole's cell, with a search for lower electronic states, in our DFT code (576 atoms): 144 s on one H100.", "dielectric-dependent r²SCAN hybrid single point of the defect in the dipole's cell, with a search for lower electronic states, in our DFT code (576 atoms): 169 s on one H100.", "dielectric-dependent r²SCAN hybrid single point of the host alone in the dipole's cell, with a search for lower electronic states, in our DFT code (576 atoms): 178 s on one H100.", "r²SCAN relaxation of the host alone in the perfect supercell, with a search for lower electronic states, in our DFT code (576 atoms): 57 s on one H100.", "r²SCAN relaxation of the defect in the perfect supercell, with a search for lower electronic states, in our DFT code, 6 runs (576 atoms): 61 to 194 s each on one H100.", "HSE06 single point of the defect in the perfect supercell, with a search for lower electronic states, in our DFT code, 2 runs (576 atoms): 143 to 187 s each on one H100.", "HSE06 single point of the host alone in the perfect supercell, with a search for lower electronic states, in our DFT code (576 atoms): 136 s on one H100.", "dielectric-dependent r²SCAN hybrid single point of the defect in the perfect supercell, with a search for lower electronic states, in our DFT code (576 atoms): 169 s on one H100.", "dielectric-dependent r²SCAN hybrid single point of the host alone in the perfect supercell, with a search for lower electronic states, in our DFT code (576 atoms): 161 s on one H100."]}